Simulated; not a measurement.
{"formula": "Au3Sn5Sb", "space_group": "P2/m", "property": "Mössbauer parameters", "of": {"nucleus": "197Au"}, "method": {"name": "r²SCAN", "program": "dft", "known_error": "Those of linear gold(I) were 11 to 38% too small, and those of square-planar gold(III) up to 1.9 mm/s off, most of all where the measured one is near zero."}, "notes": ["Spin–orbit coupling is left out, which can move the gradients at and beside Au, Sn and Sb. In our tests it moved some heavy elements' by next to nothing, and Bi's in Bi₂Se₃ by over half.", "The line was fitted to shifts from −1.47 to +2.45 mm/s, so one outside that range may be further off.", "The remaining notes are on the crystal's structure and ground state.", "r²SCAN puts grey tin, the reference for Sn, about 0.1 eV per atom too far below white tin, the metal (against the real difference in Mehl et al., arXiv:2010.07168). So a metal's formation energy can be about 0.1 eV too high for each Sn atom, as our fit to measured intermetallics also finds, with a wide scatter. That changes its energy above the hull only where elemental Sn is a competing phase."], "caution": "Some of these results are doubtful; see the notes after them.", "values": {"sites": {"Au1": {"isomer_shift_mm_per_s": null, "quadrupole_splitting_mm_per_s": 1.17, "Vzz_1e21_V_per_m2": 10.2, "asymmetry": 0.72, "Vzz_axis": "along b"}, "Au2": {"isomer_shift_mm_per_s": null, "quadrupole_splitting_mm_per_s": -1.17, "Vzz_1e21_V_per_m2": -10.3, "asymmetry": 0.68, "Vzz_axis": "at 30° to its shortest bond (to Sn)"}, "Au3": {"isomer_shift_mm_per_s": null, "quadrupole_splitting_mm_per_s": -0.58, "Vzz_1e21_V_per_m2": -5.4, "asymmetry": 0.16, "Vzz_axis": "at 16° to its shortest bond (to Sn)"}, "Au4": {"isomer_shift_mm_per_s": null, "quadrupole_splitting_mm_per_s": -0.95, "Vzz_1e21_V_per_m2": -8.18, "asymmetry": 0.78, "Vzz_axis": "at 35° to its shortest bond (to Sn)"}}}, "structure": {"cell": {"a": 6.88, "b": 4.119, "c": 16.225, "beta": 90.61}, "sites": [["Au", "1a", 0, 0, 0], ["Au", "1h", 0.5, 0.5, 0.5], ["Au", "2m", -0.0009, 0, 0.6672], ["Au", "2n", 0.4997, 0.5, 0.8323], ["Sn", "2m", 0.3592, 0, 0.5963], ["Sn", "2m", 0.362, 0, 0.9312], ["Sn", "2m", 0.3661, 0, 0.2672], ["Sn", "2n", 0.1349, 0.5, 0.4316], ["Sn", "2n", 0.1369, 0.5, 0.0992], ["Sb", "2n", 0.1332, 0.5, 0.7655]], "relaxed_in": "r²SCAN", "starting_structure": "a calculated one from the Alexandria database"}, "ground_state": {"method": "r²SCAN", "program": "dft", "energy_above_hull_meV_per_atom": 1, "magnetic_order": "none"}, "notes_on_the_results": {"notes": ["The parameters are for atoms at rest. Velocities are for the γ ray of 77.3 keV. The splitting has the sign of eQVzz, for the ground level's tabulated quadrupole moment Q of +547 mb (Stone, IAEA, INDC(NDS)-0833, 2021). A site's number counts its element's sites in the structure's order.", "At Au1 the isomer shift comes out as +3.98 mm/s.", "At Au1, a coarser mesh of k-points changes the quadrupole splitting by 0.07 mm/s.", "At Au2 the isomer shift comes out as +4.14 mm/s.", "At Au3 the isomer shift comes out as +3.64 mm/s.", "At Au3, a coarser mesh of k-points changes the quadrupole splitting by 0.05 mm/s.", "At Au4 the isomer shift comes out as +3.83 mm/s.", "By Löwdin's projections in the DFT code, Au1's d orbitals hold 9.54 electrons, and dxy + dx²−y² − (dxz + dyz)/2 − dz² is 0.00, with z along the axis of Vzz; Au2's d orbitals hold 9.54 electrons, and dxy + dx²−y² − (dxz + dyz)/2 − dz² is +0.03, with z along the axis of Vzz; Au4's d orbitals hold 9.54 electrons, and dxy + dx²−y² − (dxz + dyz)/2 − dz² is +0.03, with z along the axis of Vzz. These counts move charge from anions to cations, so they compare only between sites with like neighbours, and to about 0.03 electron. A positive imbalance makes Vzz more positive, but uneven p orbitals, which aren't counted, often outweigh it.", "The isomer shift is against a source in Pt, from the density at the nucleus by a straight line that is fitted to the measured shifts of 12 sites. It misses those by nearly a fifth of their range, so the shift isn't given as a value."]}, "run_times": {"this_property": ["r²SCAN single point with electric field gradients (18 atoms, 400 k-points): 1.8 min on 16 vCPUs (Intel Xeon).", "r²SCAN single point with electric field gradients on a coarser k-mesh as a check (18 atoms, 192 k-points): 2.0 min on 4 vCPUs (Intel Xeon).", "r²SCAN single point (18 atoms, 192 k-points): 36 s on 16 vCPUs (AMD EPYC).", "Together these used 46 vCPU-minutes."]}}